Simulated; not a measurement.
{"formula": "MnAlO3", "space_group": "P-1", "property": "effective masses", "method": {"name": "r²SCAN+U without spin–orbit coupling or phonons, as the bare bands' conductivity masses, averaged over each edge's carriers at 300 K", "program": "The DFT code and BoltzTraP2 26.3.1"}, "notes": ["A carrier's mass is the harmonic mean over directions.", "The distance to the next band is the least at one k-point, among the states within 0.1 eV of the edge.", "The moments are held in their order, which a real crystal may have lost at 300 K. Another order, even of nearly the same energy, can halve or double a heavy mass.", "Values are capped at 50 mₑ. A heavier mass is only rough, and the interpolation's noise can make it far too light.", "These masses can depend strongly on the U, and with the same U two codes differed by a quarter in one of our tests. Real carriers in such a crystal may hop as small polarons, which are left out.", "Coordinates of k are in the reciprocal axes of the conventional cell.", "The remaining notes are on the crystal's structure and ground state.", "In our tests on oxides, the gap in r²SCAN with a U missed measured ones by 0.5 eV on average, and was about as often too wide as too narrow.", "r²SCAN+U can choose the wrong magnetic order, or give one to a crystal that really has none."], "caution": "Some of these results are doubtful; see the notes after them.", "structure": {"cell": {"a": 4.793, "b": 4.921, "c": 5.175, "alpha": 63.66, "beta": 88.92, "gamma": 62.39}, "sites": [["Mn", "2i", 0.1436, 0.216, 0.4415], ["Al", "2i", 0.351, 0.8001, 0.0444], ["O", "2i", 0.0528, 0.9972, 0.2458], ["O", "2i", 0.2856, 0.2655, 0.7592], ["O", "2i", 0.4141, 0.3517, 0.2182]], "relaxed_in": "r²SCAN+U (U = 1.7 eV on Mn)", "starting_structure": "a calculated one from the Materials Project"}, "values": {"electron_mass_mₑ": 7.6, "electron_masses_by_direction_mₑ": {"at 8° from c": 4.0, "at 14° from [11−1]": 7.8, "at 21° from [1−10]": "over 50"}, "electron_density_of_states_mass_mₑ": 13, "effective_density_of_conduction_states_at_300_K_per_cm3": 1.2e+21, "conduction_bottom_at": "near k = (0.31, 0.14, −0.45)", "distance_to_the_next_conduction_band_of_its_spin_eV": 1.78, "hole_mass_mₑ": 3.3, "hole_masses_by_direction_mₑ": {"at 11° from [1−11]": 1.6, "at 17° from [10−1]": 5.5, "at 15° from b": 9.2}, "hole_density_of_states_mass_mₑ": 4.2, "effective_density_of_valence_states_at_300_K_per_cm3": 2.1e+20, "valence_top_at": "Γ", "distance_to_the_next_valence_band_of_its_spin_eV": 0.9}, "ground_state": {"method": "r²SCAN+U", "program": "dft", "energy_above_hull_meV_per_atom": 45, "magnetic_order": "antiferromagnetic"}, "notes_on_the_results": {"notes": ["Electrons, whose edge lies at a point near k = (0.31, 0.14, −0.45): 4.02 mₑ at 8° from c, 7.79 at 14° from [11−1] and 59 at 21° from [1−10], with a harmonic mean of 7.61. Their density-of-states mass, with all bands and valleys, is 12.9 mₑ. At the edge's own wavevector, the next band of its spin lies 1.99 eV higher. Among the states within 0.1 eV of the edge, that vertical distance falls to about 1.78 eV.", "The gap of these bands, 1.81 eV, is well under HSE06's, 3.30, but HSE06 can overstate the gaps of such compounds, so either may be the nearer."], "on_the_method": {"known_error": "We have no test on magnets or on bands as narrow as its electrons' and holes', whose masses depend strongly on the functional and the U, and whose real carriers often hop as small polarons."}}, "run_times": {"this_property": ["r²SCAN+U single point with band energies, 6 runs (10 atoms, 432 k-points, spin-polarised): from 17 s (bands at 57 k-points) to 35 s (bands at 305 k-points) on 16 vCPUs (AMD EPYC), summing to 2.6 min.", "BoltzTraP2, band interpolation and Boltzmann transport (10 atoms, 4 bands, 612 irreducible k-points): 17 s on 4 vCPUs (AMD EPYC).", "Together these used 42 vCPU-minutes."]}}